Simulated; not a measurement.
{"formula": "Na3Tl3CaCl8", "space_group": "R-3m", "property": "effective masses", "method": {"name": "r²SCAN+rVV10 without spin–orbit coupling or phonons, as the bare bands' conductivity masses, averaged over each edge's carriers at 300 K", "program": "The DFT code and BoltzTraP2 26.3.1", "known_error": "In our tests against HSE06 with spin–orbit coupling, r²SCAN's mean masses were 8% off for the electrons of 12 semiconductors and 13% off for the holes of nine, which were mostly too light."}, "notes": ["A carrier's mass is the harmonic mean over directions.", "The distance to the next band is the least at one k-point, among the states within 0.1 eV of the edge.", "Spin–orbit coupling on its heavy atoms can change the masses markedly.", "Coordinates of k are in the reciprocal axes of the conventional cell.", "The remaining notes are on the crystal's structure and ground state.", "Without spin–orbit coupling, the gap in r²SCAN+rVV10 of a halide of Tl or Pb is typically about 10% too narrow.", "With spin–orbit coupling a gap in r²SCAN+rVV10 is usually too narrow, so it needn't be nearer the real one than the gap without."], "structure": {"cell": {"a": 8.09, "c": 22.17}, "sites": [["Na", "9d", 0.5, 0, 0.5], ["Tl", "9e", 0.5, 0, 0], ["Ca", "3b", 0, 0, 0.5], ["Cl", "6c", 0, 0, 0.2361], ["Cl", "18h", 0.1622, 0.8378, 0.5684]], "relaxed_in": "r²SCAN+rVV10", "starting_structure": "a calculated one from the Alexandria database"}, "values": {"electron_mass_mₑ": 0.62, "electron_masses_by_direction_mₑ": {"in the ab plane": 0.58, "along c": 0.71}, "electron_density_of_states_mass_mₑ": 0.61, "effective_density_of_conduction_states_at_300_K_per_cm3": 1.2e+19, "conduction_bottom_at": "Γ", "distance_to_the_next_conduction_band_eV": 0.8, "hole_mass_mₑ": 1.0, "hole_masses_by_direction_mₑ": {"in the ab plane": 2.8, "along c": 0.46}, "hole_density_of_states_mass_mₑ": 1.5, "effective_density_of_valence_states_at_300_K_per_cm3": 4.6e+19, "valence_top_at": "zone-boundary point k = (0, 0, 1.5)", "distance_to_the_next_valence_band_eV": 0.27}, "ground_state": {"method": "r²SCAN+rVV10", "program": "dft", "energy_above_hull_meV_per_atom": 36, "magnetic_order": "none"}, "run_times": {"this_property": ["r²SCAN+rVV10 single point with band energies (15 atoms, 25 k-points, bands at 19 k-points): 19 s on 4 vCPUs (Intel Xeon).", "r²SCAN+rVV10 single point with band energies, 5 runs (15 atoms, 25 k-points): from 6 s (bands at 27 k-points) to 23 s (bands at 133 k-points) on 16 vCPUs (Intel Xeon), summing to 84 s.", "BoltzTraP2, band interpolation and Boltzmann transport (15 atoms, 4 bands, 303 irreducible k-points): 7 s on 4 vCPUs (AMD EPYC).", "Together these used 24 vCPU-minutes."]}}